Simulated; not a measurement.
{"formula": "KSr2LaSe4", "space_group": "P2/m", "property": "refractive index and optical absorption", "method": {"name": "r²SCAN+rVV10 by independent particles, moved to HSE06's gap, without excitons, local fields, phonons or spin–orbit coupling", "program": "dft", "known_error": "In our tests on 54 crystals with direct gaps over 1.2 eV, it missed the refractive index measured below the gap by 3% on average, while Abbe numbers were about a quarter too high, and absorption near the edge was often only half the measured."}, "notes": ["r²SCAN+rVV10 misplaces the f levels of La, so the transitions from or to them are unreliable.", "The onsets share the error of HSE06's gap. In our tests on 150 semiconductors to which it gave 1 to 4 eV, HSE06 missed the measured gap by 0.3 eV on average, and was up to about 1 eV too narrow in ionic ones.", "The remaining notes are on the crystal's structure and ground state.", "The gap in r²SCAN+rVV10 is typically 20 to 30% too narrow, by our tests."], "caution": "Some of these results are doubtful; see the notes after them.", "values": {"refractive_index_at_long_wavelengths": 2.26, "electronic_permittivity": 5.1, "refractive_index_at_589_nm": 2.41, "refractive_index_at_589_nm_by_polarisation": {"at 42° from c": 2.36, "along b": 2.39, "at 24° from a": 2.47}, "birefringence_at_long_wavelengths": 0.086, "birefringence_at_589_nm": 0.115, "abbe_number": null, "onset_of_direct_absorption_at_1_per_μm_eV": 3.16, "onset_above_band_gap_eV": 0.96, "onset_of_direct_absorption_at_10_per_μm_eV": 3.31, "direct_absorption_at_589_nm_per_μm": 0, "efficiency_of_an_ideal_solar_cell_0.5_μm_thick_by_direct_absorption_percent": 4.1}, "structure": {"cell": {"a": 7.594, "b": 4.429, "c": 7.675, "beta": 108.68}, "sites": [["K", "1a", 0, 0, 0], ["Sr", "1e", 0.5, 0.5, 0], ["Sr", "1g", 0.5, 0, 0.5], ["La", "1f", 0, 0.5, 0.5], ["Se", "2m", 0.2449, 0, 0.7378], ["Se", "2n", 0.2539, 0.5, 0.2684]], "relaxed_in": "r²SCAN+rVV10", "starting_structure": "a calculated one from the Alexandria database"}, "ground_state": {"method": "r²SCAN+rVV10", "program": "dft", "energy_above_hull_meV_per_atom": 50, "magnetic_order": "none"}, "notes_on_the_results": {"notes": ["Every transition is moved up by 0.43 eV, which makes the least direct gap 2.20 eV, as in HSE06. That is also its band gap.", "The transition across r²SCAN+rVV10's least direct gap, at Γ, is weak: its Kane energy 2|p|²/m is 0.07 eV, as a mean over polarisations. That is summed over the 2 transitions within about 0.03 eV of the lowest. The first transition at that point whose mean Kane energy is 1 eV or more lies 1.00 eV higher.", "Direct absorption that is under 1 per μm, but can still matter in a thick piece, begins at the least direct gap of 2.20 eV.", "The polarisations' onsets lie close together: their spread, from where one reaches 1 per μm to where all do, is 0.07 eV.", "Up to 9 eV, the mean ε₂, smoothed by 0.1 eV, has peaks of 5.5 at 4.5 eV and 7.4 at 6.4 eV.", "The mean index rises by 0.1363 from 656 to 486 nm, for an Abbe number of 10.3, which doesn't count, since the crystal absorbs at or near those wavelengths.", "Sunlight (AM1.5G) offers 10.7 mA/cm² above the band gap of 2.20 eV, of which a film 500 nm thick on a mirror, with no reflection at its front, absorbs 2.4. With only the radiative loss of a perfect absorber with that gap, a film's efficiency would be 4.1%.", "Spin–orbit coupling, which is left out, narrows the least direct gap by 0.14 eV, and may move the onsets by as much. The absorption at 589 nm could then be much stronger."]}, "run_times": {"this_property": ["HSE06 single point with band energies (8 atoms, 45 k-points, bands at 5 k-points): 24 s on 16 vCPUs (Intel Xeon).", "r²SCAN+rVV10 single point with independent-particle optics (8 atoms, 80 k-points, 118 bands, k·p interpolation between the k-points): 2.0 min on 4 vCPUs (Intel Xeon).", "r²SCAN+rVV10 single point with independent-particle optics (8 atoms, 80 k-points, 1 k-point for the optics, 38 empty bands): 47 s on 4 vCPUs (Intel Xeon).", "Together these used 18 vCPU-minutes."]}}